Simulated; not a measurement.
{"formula": "C11H19NO4", "space_group": "P1", "property": "electric field gradients and quadrupole couplings", "method": {"name": "r²SCAN+rVV10", "program": "dft", "known_error": "In our tests on 74 crystals, 83 quadrupole couplings of various elements lay typically 10% from the measured ones, and within 25% four times in five, though small ones can be far off."}, "notes": ["The gradients are for atoms at rest. Vzz is the tensor's principal value of largest size. A coupling is the size of eQVzz/h, for the isotope's tabulated quadrupole moment Q (Stone, IAEA, INDC(NDS)-0833, 2021). A site's number counts its element's sites in the structure's order.", "Our tests had no ²H, and no ¹⁴N in a molecule. Where water or a CH₃, NH₃ or NH₄ group turns, a measured coupling is an average, and can be far smaller.", "The remaining notes are on the crystal's structure and ground state.", "In a crystal of molecules, the gap in r²SCAN+rVV10 was typically 35 to 45% narrower than by G₀W₀ in our tests."], "caution": "Some of these results are doubtful; see the notes after them.", "values": {"sites": {"C1": {"Vzz_1e21_V_per_m2": 2.94, "asymmetry": 0.51}, "C2": {"Vzz_1e21_V_per_m2": 0.78, "asymmetry": 0.87}, "C3": {"Vzz_1e21_V_per_m2": 3.81, "asymmetry": 0.94}, "C4": {"Vzz_1e21_V_per_m2": -0.69, "asymmetry": 0.96}, "C5": {"Vzz_1e21_V_per_m2": 0.8, "asymmetry": 0.7}, "C6": {"Vzz_1e21_V_per_m2": 5.03, "asymmetry": 0.01}, "C7": {"Vzz_1e21_V_per_m2": 0.78, "asymmetry": 0.81}, "C8": {"Vzz_1e21_V_per_m2": 0.61, "asymmetry": 0.21}, "C9": {"Vzz_1e21_V_per_m2": -2.08, "asymmetry": 0.93}, "C10": {"Vzz_1e21_V_per_m2": 3.16, "asymmetry": 0.13}, "C11": {"Vzz_1e21_V_per_m2": -0.96, "asymmetry": 0.79}, "H1": {"Vzz_1e21_V_per_m2": 2.68, "asymmetry": 0.04, "isotope": "2H", "quadrupole_coupling_size_MHz": 0.185, "highest_NQR_line_MHz": 0.141}, "H2": {"Vzz_1e21_V_per_m2": 2.75, "asymmetry": 0.01, "isotope": "2H", "quadrupole_coupling_size_MHz": 0.19, "highest_NQR_line_MHz": 0.143}, "H3": {"Vzz_1e21_V_per_m2": 2.81, "asymmetry": 0.04, "isotope": "2H", "quadrupole_coupling_size_MHz": 0.194, "highest_NQR_line_MHz": 0.148}, "H4": {"Vzz_1e21_V_per_m2": 2.83, "asymmetry": 0.02, "isotope": "2H", "quadrupole_coupling_size_MHz": 0.196, "highest_NQR_line_MHz": 0.148}, "H5": {"Vzz_1e21_V_per_m2": 2.78, "asymmetry": 0.03, "isotope": "2H", "quadrupole_coupling_size_MHz": 0.192, "highest_NQR_line_MHz": 0.145}, "H6": {"Vzz_1e21_V_per_m2": 2.68, "asymmetry": 0.03, "isotope": "2H", "quadrupole_coupling_size_MHz": 0.185, "highest_NQR_line_MHz": 0.14}, "H7": {"Vzz_1e21_V_per_m2": 2.73, "asymmetry": 0.01, "isotope": "2H", "quadrupole_coupling_size_MHz": 0.188, "highest_NQR_line_MHz": 0.142}, "H8": {"Vzz_1e21_V_per_m2": 2.93, "asymmetry": 0.1, "isotope": "2H", "quadrupole_coupling_size_MHz": 0.203, "highest_NQR_line_MHz": 0.157}, "H9": {"Vzz_1e21_V_per_m2": 2.84, "asymmetry": 0.03, "isotope": "2H", "quadrupole_coupling_size_MHz": 0.197, "highest_NQR_line_MHz": 0.149}, "H10": {"Vzz_1e21_V_per_m2": 2.78, "asymmetry": 0.03, "isotope": "2H", "quadrupole_coupling_size_MHz": 0.192, "highest_NQR_line_MHz": 0.146}, "H11": {"Vzz_1e21_V_per_m2": 2.76, "asymmetry": 0.03, "isotope": "2H", "quadrupole_coupling_size_MHz": 0.191, "highest_NQR_line_MHz": 0.145}, "H12": {"Vzz_1e21_V_per_m2": 2.79, "asymmetry": 0.03, "isotope": "2H", "quadrupole_coupling_size_MHz": 0.193, "highest_NQR_line_MHz": 0.146}, "H13": {"Vzz_1e21_V_per_m2": 2.81, "asymmetry": 0.05, "isotope": "2H", "quadrupole_coupling_size_MHz": 0.194, "highest_NQR_line_MHz": 0.148}, "H14": {"Vzz_1e21_V_per_m2": 2.78, "asymmetry": 0.02, "isotope": "2H", "quadrupole_coupling_size_MHz": 0.192, "highest_NQR_line_MHz": 0.145}, "H15": {"Vzz_1e21_V_per_m2": 2.83, "asymmetry": 0.03, "isotope": "2H", "quadrupole_coupling_size_MHz": 0.196, "highest_NQR_line_MHz": 0.148}, "H16": {"Vzz_1e21_V_per_m2": 2.75, "asymmetry": 0.03, "isotope": "2H", "quadrupole_coupling_size_MHz": 0.19, "highest_NQR_line_MHz": 0.144}, "H17": {"Vzz_1e21_V_per_m2": 2.76, "asymmetry": 0.03, "isotope": "2H", "quadrupole_coupling_size_MHz": 0.19, "highest_NQR_line_MHz": 0.144}, "H18": {"Vzz_1e21_V_per_m2": 2.67, "asymmetry": 0.04, "isotope": "2H", "quadrupole_coupling_size_MHz": 0.185, "highest_NQR_line_MHz": 0.14}, "H19": {"Vzz_1e21_V_per_m2": 2.76, "asymmetry": 0.02, "isotope": "2H", "quadrupole_coupling_size_MHz": 0.191, "highest_NQR_line_MHz": 0.144}, "O1": {"Vzz_1e21_V_per_m2": 12.5, "asymmetry": 0.25, "isotope": "17O", "quadrupole_coupling_size_MHz": 7.74, "highest_NQR_line_MHz": 2.29}, "O2": {"Vzz_1e21_V_per_m2": -14.7, "asymmetry": 0.03, "isotope": "17O", "quadrupole_coupling_size_MHz": 9.1, "highest_NQR_line_MHz": 2.73}, "O3": {"Vzz_1e21_V_per_m2": -13.1, "asymmetry": 0.76, "isotope": "17O", "quadrupole_coupling_size_MHz": 8.1, "highest_NQR_line_MHz": 2.23}, "O4": {"Vzz_1e21_V_per_m2": 16.6, "asymmetry": 0.43, "isotope": "17O", "quadrupole_coupling_size_MHz": 10.3, "highest_NQR_line_MHz": 2.98}, "N": {"Vzz_1e21_V_per_m2": -9.83, "asymmetry": 0.03, "Vzz_axis": "at 84° to its shortest bond (to C)", "isotope": "14N", "quadrupole_coupling_size_MHz": 4.86, "highest_NQR_line_MHz": 3.68}}}, "structure": {"cell": {"a": 5.721, "b": 6.582, "c": 8.276, "alpha": 70.68, "beta": 76.67, "gamma": 84.23}, "sites": [["C", "1a", 0, 0, 0], ["C", "1a", 0.0357, 0.0857, 0.6896], ["C", "1a", 0.0961, 0.2884, 0.1036], ["C", "1a", 0.1862, 0.053, 0.8271], ["C", "1a", 0.248, 0.6389, 0.4091], ["C", "1a", 0.5156, 0.6085, 0.4057], ["C", "1a", 0.6037, 0.3791, 0.4193], ["C", "1a", 0.5743, 0.6797, 0.5484], ["C", "1a", 0.6574, 0.7547, 0.0862], ["C", "1a", 0.8566, 0.9057, 0.779], ["C", "1a", 0.9024, 0.2009, 0.0512], ["H", "1a", 0.0726, 0.8872, 0.1077], ["H", "1a", 0.1386, 0.0786, 0.563], ["H", "1a", 0.153, 0.5543, 0.5419], ["H", "1a", 0.1952, 0.5706, 0.32], ["H", "1a", 0.2902, 0.1927, 0.8077], ["H", "1a", 0.1951, 0.8093, 0.3772], ["H", "1a", 0.3101, 0.9152, 0.8283], ["H", "1a", 0.2926, 0.5333, 0.0374], ["H", "1a", 0.5326, 0.2733, 0.5511], ["H", "1a", 0.4807, 0.5818, 0.6774], ["H", "1a", 0.5408, 0.3239, 0.3268], ["H", "1a", 0.5173, 0.8479, 0.5298], ["H", "1a", 0.6902, 0.9374, 0.7314], ["H", "1a", 0.7995, 0.367, 0.3966], ["H", "1a", 0.767, 0.6657, 0.5434], ["H", "1a", 0.7526, 0.1541, 0.1635], ["H", "1a", 0.8372, 0.3234, 0.9444], ["H", "1a", 0.9345, 0.7516, 0.7656], ["H", "1a", 0.9398, 0.2415, 0.6674], ["O", "1a", 0.1563, 0.4884, 0.0024], ["O", "1a", 0.1935, 0.1863, 0.2231], ["O", "1a", 0.534, 0.6383, 0.0511], ["O", "1a", 0.6568, 0.7591, 0.2465], ["N", "1a", 0.8118, 0.8964, 0.9627]], "relaxed_in": "r²SCAN+rVV10", "starting_structure": "a measured one from the Crystallography Open Database"}, "ground_state": {"method": "r²SCAN+rVV10", "program": "dft", "energy_above_hull_meV_per_atom": 112, "magnetic_order": "none"}, "notes_on_the_results": {"notes": ["By Löwdin's projections, N's p orbital along the axis of Vzz holds 1.62 electrons, and the two across it 1.17 each on average. These counts move charge from anions to cations, so they compare only between sites with like neighbours, and to about 0.03 electron. In our tests such counts followed large changes of a gradient, but not always those of about 10%.", "Where the asymmetry is near 1, Vzz's sign and axis say little.", "The remaining notes are on the crystal's structure and ground state.", "Its volume ends 10% smaller than in the measured structure from which it began. The calculation leaves out thermal and zero-point expansion."]}, "run_times": {"this_property": ["r²SCAN+rVV10 single point with electric field gradients (35 atoms, 144 k-points): 20 s on 16 vCPUs (AMD EPYC).", "r²SCAN+rVV10 single point (35 atoms, 144 k-points): 30 s on 16 vCPUs (AMD EPYC).", "Together these used 13 vCPU-minutes."]}}